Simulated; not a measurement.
{"formula": "MgI2·2H2O", "space_group": "C2/m", "property": "orbital make-up of the electronic states", "method": {"name": "r²SCAN+rVV10, with Löwdin's projections of the states", "program": "our DFT code", "known_error": "In our tests on 61 crystals, our DFT code and VASP agreed within 0.05 eV on a centre and 1 point on a share nine times in ten, but another choice of orbitals often changes a share by 10 to 60% of itself, and typically moves a centre by 0.1 eV, or by 0.3 for an early metal's d and 0.7 for a metal's p."}, "notes": ["Our DFT code projects the states on free atoms' orbitals, made orthogonal by Löwdin's method, and our own script averages over energy, so counts and shares are approximate.", "A shell's centre is the mean energy of the middle 80% of its filled states, over all its element's atoms, and its marks are the means around their 10% and 90% points. Its count includes its share of the bonds, so a formally empty shell has one too.", "What a shell has below the lowest energy that is counted, as in the 2s bands of N, O and F, is left out, so its count can be short.", "Energies are from the valence-band top, and states are counted down to −12 eV. A shell may have gaps between its marks, so its centre is a mean and needn't be a level. Weight in a distant band can pull a mark far out, and the centre too.", "The shares of the highest filled and the lowest empty state are means over any states that are degenerate with them. Those within 0.3 eV can differ, since a flatter band nearby can outweigh that state.", "These states are calculated without spin–orbit coupling, which would split I 5p.", "The remaining notes are on the crystal's structure and ground state.", "The gap in r²SCAN+rVV10 is typically 20 to 30% too narrow, by our tests.", "With spin–orbit coupling a gap in r²SCAN+rVV10 is usually too narrow, so it needn't be nearer the real one than the gap without."], "caution": "Some of these results are doubtful; see the notes after them.", "values": {"filled_shells": {"O 2p": {"electrons_per_atom": 5.1, "centre_eV": -5.47, "lower_mark_eV": -8.6, "upper_mark_eV": -2.6}, "H 1s": {"electrons_per_atom": 0.4, "centre_eV": -8.14, "lower_mark_eV": -9.3, "upper_mark_eV": -3.8}, "I 5p": {"electrons_per_atom": 5.7, "centre_eV": -1.03, "lower_mark_eV": -2.1, "upper_mark_eV": -0.3}}, "shares_within_0.3_eV_of_the_valence_band_top_percent": {"I 5p": 96, "O 2p": 2, "the rest": 1}, "shares_within_0.3_eV_of_the_conduction_band_bottom_percent": {"H 1s": 32, "I 5p": 4, "O 2p": 1, "the rest": 64}, "shares_of_the_highest_filled_state_percent": {"I 5p": 96, "O 2p": 2, "the rest": 1}, "shares_of_the_lowest_empty_state_percent": {"H 1s": 32, "I 5p": 2, "the rest": 66}}, "structure": {"cell": {"a": 8.305, "b": 9.062, "c": 4.188, "beta": 100.15}, "sites": [["Mg", "2a", 0, 0, 0], ["O", "4g", 0, 0.2216, 0], ["H", "8j", 0.075, 0.2857, 0.1424], ["I", "4i", 0.2539, 0, 0.5719]], "relaxed_in": "r²SCAN+rVV10", "starting_structure": "a calculated one, made by putting other elements into a structure from the Materials Project or the Crystallography Open Database and relaxing it with the learned potential PET-OMat"}, "ground_state": {"method": "r²SCAN+rVV10", "program": "our DFT code", "energy_above_hull_meV_per_atom": 0, "magnetic_order": "none"}, "notes_on_the_results": {"notes": ["The rest of the states lies in shells that aren't named, such as most elements' outer s, or in no orbital, as between the atoms. At the conduction-band bottom it is so large that the named shells are a poor description. Most metals' empty p shells aren't projected on, so their neighbours' counts and shares take in part of that weight."]}, "run_times": {"this_property": ["Our DFT code, r²SCAN+rVV10 single point with density of states (9 atoms, 96 k-points, 1,134-point k-mesh for the density of states): 8 s on 16 vCPUs (AMD EPYC)."]}}